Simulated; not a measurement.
{"formula": "BaTi4(PO4)6", "space_group": "R-3", "property": "Bader charges", "method": {"name": "r²SCAN, with Bader's analysis of the density", "program": "our DFT code", "known_error": "In our tests on over 100 crystals, our DFT code's and VASP's mean charges of an element differed by 0.01 e in the median, and by about 0.3 e at most, in perchlorates, where our DFT code's match a calculation with all the electrons."}, "notes": ["Sites are numbered by element in the order of the structure's list, and are given only where an element's atoms differ by 0.05 e or more.", "A Bader charge is not an oxidation state: in a salt it's usually smaller, and in an alloy it also counts how the atoms share the space.", "Our own script averages the atoms' charges, and gives any maximum of the density on a bond between two like atoms of a non-metal or metalloid to those atoms.", "The remaining notes are on the crystal's structure and ground state.", "In a wide-gap oxide of Ti, V, Nb, Ta, Mo or W, the gap in r²SCAN is typically 0 to 15% below the measured edge of absorption, by our tests."], "structure": {"cell": {"a": 8.296, "c": 23.272}, "sites": [["Ba", "3a", 0, 0, 0], ["Ti", "6c", 0, 0, 0.151], ["Ti", "6c", 0, 0, 0.3521], ["P", "18f", 0.0002, 0.2829, 0.7488], ["O", "18f", 0.0092, 0.1894, 0.0954], ["O", "18f", 0.0324, 0.8304, 0.1961], ["O", "18f", 0.0669, 0.2157, 0.3971], ["O", "18f", 0.0797, 0.2203, 0.6997]], "relaxed_in": "r²SCAN", "starting_structure": "a calculated one from the Materials Cloud three-dimensional crystals database, as copied in the data set Massive Atomic Diversity"}, "values": {"mean_charges_e": {"Ba": 1.7, "Ti": 2.47, "P": 3.91, "O": -1.46}, "charges_of_unlike_sites_e": {"O1": -1.5, "O2": -1.43, "O3": -1.43, "O4": -1.49}, "mean_basin_volumes_Å3": {"Ba": 24.4, "Ti": 6.8, "P": 2.7, "O": 15.6}}, "ground_state": {"method": "r²SCAN", "program": "our DFT code", "energy_above_hull_meV_per_atom": 0, "magnetic_order": "none"}, "notes_on_the_results": {"notes": ["The basins leave out 4% of the cell, where the density is under 0.001 electrons per bohr³."]}, "run_times": {"this_property": ["Our DFT code, r²SCAN single point with Bader charges (35 atoms, 98 k-points): 18 s on 16 vCPUs (AMD EPYC)."]}}